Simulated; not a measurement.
{"formula": "CrSiO2", "space_group": "P2/c", "property": "Bader charges", "method": {"name": "r²SCAN+U (U = 1 eV on Cr), with Bader's analysis of the density", "program": "our DFT code", "known_error": "In our tests on over 100 crystals, our DFT code's and VASP's mean charges of an element differed by 0.01 e in the median, and by about 0.3 e at most, in perchlorates, where our DFT code's match a calculation with all the electrons."}, "notes": ["A Bader charge is not an oxidation state: in a salt it's usually smaller, and in an alloy it also counts how the atoms share the space.", "Our own script averages the atoms' charges, and gives any maximum of the density on a bond between two like atoms of a non-metal or metalloid to those atoms.", "Electrons between the atoms, as in an electride, count as an atom's unless the density has a maximum there.", "The remaining notes are on the crystal's structure and ground state.", "r²SCAN+U can choose the wrong magnetic order, or give one to a crystal that really has none."], "caution": "The crystal's structure or ground state is in some doubt; see the notes after the results.", "values": {"mean_charges_e": {"Cr": 1.8, "Si": 0.95, "O": -1.38}, "mean_basin_volumes_Å3": {"Cr": 7.4, "Si": 13.6, "O": 10.8}}, "structure": {"cell": {"a": 6.19, "b": 2.861, "c": 5.015, "beta": 105.98}, "sites": [["Cr", "2e", 0, 0.2321, 0.25], ["Si", "2f", 0.5, 0.6565, 0.25], ["O", "4g", 0.1807, 0.2725, 0.6424]], "relaxed_in": "r²SCAN+U (U = 1 eV on Cr)", "starting_structure": "a calculated one from the Alexandria database"}, "ground_state": {"method": "r²SCAN+U", "program": "our DFT code", "energy_above_hull_meV_per_atom": 615, "magnetic_order": "antiferromagnetic"}, "notes_on_the_results": {"notes": ["The remaining notes are on the crystal's structure and ground state.", "The crystal's relaxation began in space group R-3m with 4 atoms in the primitive cell, and didn't keep that symmetry.", "The lowest calculated mixture of competing phases rests on the fitted energy of Cr, with which that metal's compounds are usually off by 0.1 eV for each of its atoms, and seldom by over 0.3. Alloys and other metal-rich compounds of Cr are left out in r²SCAN+U, and one of them might lower the mixture.", "The crystal comes out as a metal with its U, which suits insulators: a U favours moments, and an order of charges or orbitals that would open a gap can be missed."]}, "run_times": {"this_property": ["Our DFT code, r²SCAN+U single point with Bader charges (16 atoms, 1,568 k-points, spin-polarised): 2.1 min on 16 vCPUs (AMD EPYC)."]}}